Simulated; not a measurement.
{"formula": "La4NiAu3", "space_group": "Pmm2", "property": "plasma frequency and Fermi velocity", "method": {"name": "r²SCAN", "program": "The DFT code and BoltzTraP2 26.3.1", "known_error": "In our tests on 28 metals, its plasma frequencies missed the measured ones by 13% in the median and were mostly too high, most of all in the magnets Fe and FeSn, at 1.7 and 2.6 times the measured."}, "notes": ["BoltzTraP2 interpolated the bands from 1140 irreducible k-points. The sums over the Fermi surface are at 300 K, without spin–orbit coupling. The plasma frequency is Drude's, unscreened. All electrons are taken to have one mean free path λ, which isn't calculated. Correlations that make electrons heavier are left out."], "structure": {"cell": {"a": 3.982, "b": 4.746, "c": 11.272}, "sites": [["La", "1a", 0, 0, 0], ["La", "1b", 0, 0.5, 0.2868], ["La", "1c", 0.5, 0, 0.5285], ["La", "1d", 0.5, 0.5, 0.7843], ["Ni", "1a", 0, 0, 0.7338], ["Au", "1b", 0, 0.5, 0.5702], ["Au", "1c", 0.5, 0, 0.2365], ["Au", "1d", 0.5, 0.5, 0.0625]], "relaxed_in": "r²SCAN", "starting_structure": "a calculated one from the Alexandria database"}, "values": {"plasma_frequency_eV": 3.85, "rms_fermi_velocity_1e5_m_per_s": 4.25, "resistivity_times_mean_free_path_1e-16_ohm_m2": 15.1, "lowest_plasma_frequency_eV": 3.46, "highest_plasma_frequency_eV": 4.17, "resistivity_times_mean_free_path_along_best_axis_1e-16_ohm_m2": 13.8, "resistivity_times_mean_free_path_along_worst_axis_1e-16_ohm_m2": 17.4}, "ground_state": {"method": "r²SCAN", "program": "dft", "energy_above_hull_meV_per_atom": 20, "magnetic_order": "none"}, "notes_on_the_results": {"notes": ["The plasma frequency is 4.17 eV along b, 3.87 along a and 3.46 along c, with a root mean square of 3.85. On their own k-mesh, these sums have 0.84 states per eV and atom at the Fermi level.", "The resistivity times λ is 13.8 × 10⁻¹⁶ Ω m² along b, 14.6 along a and 17.4 along c, with a harmonic mean of 15.1."]}, "run_times": {"this_property": ["r²SCAN single point with band energies (8 atoms, 210 k-points, bands at 72 k-points): 42 s on 4 vCPUs (AMD EPYC).", "r²SCAN single point with band energies, 6 runs (8 atoms, 210 k-points): from 19 s (bands at 180 k-points) to 49 s (bands at 1,140 k-points) on 16 vCPUs (AMD EPYC), summing to 3.5 min.", "BoltzTraP2, band interpolation and Boltzmann transport, 4 runs (8 atoms, 8 bands): from 4 s (72 irreducible k-points) to 8 s (1,140 irreducible k-points) on 4 vCPUs (AMD EPYC), summing to 20 s.", "Together these used 60 vCPU-minutes."]}}